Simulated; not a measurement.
{"formula": "Rb4NpPu3O12", "space_group": "I4/mmm", "property": "relaxed structure and formation energy", "method": {"name": "r²SCAN+U (U = 1 eV on Np and 1 eV on Pu)", "program": "dft", "known_error": "On 18 oxides and halides of Np and Pu in our tests, each left out of the fit of its elements' energies, it missed measured formation enthalpies by 0.04 eV per atom on average, but, partly against estimated enthalpies, it put some halides 0.05 to 0.27 too low."}, "notes": ["A learned potential took the relaxation's first steps, and DFT finished it. No distortion of lower symmetry was looked for, except any that an order of spins or orbitals brings, so the crystal may be unstable against one.", "The values with spin–orbit coupling rest on a further run, with no atom moved and the spins started along c. All the others leave it out.", "The hull is built from a list of measured and predicted phases of these elements, in the same method. Most of those were relaxed by a learned potential and then loosely by DFT, which in a few left the potential's cell as it was.", "The energies of the metals with a U, and of O₂, F₂ and Cl₂, each have a shift that is fitted to measured formation enthalpies.", "The density takes Pu's mass number as 244.", "A label such as Pu1 counts that element's sites, in the structure's order.", "The formation energy is relative to bcc Rb, Np's fitted energy, Pu's fitted energy and O₂'s fitted energy.", "Our list of phases has no other structure of this formula, so none was compared.", "The moments on neptunium and plutonium are the spins alone, without the orbital moment, which opposes the spin and is usually as large or larger. The real moments on neptunium and plutonium, and their order, may be quite different, or they may vanish.", "Neptunium and plutonium have no stable isotopes, so this crystal is radioactive.", "The formation energy isn't corrected for spin–orbit coupling.", "In our tests on NpO₂ and PuO₂, the gap in r²SCAN+U was 0.9 to 1.4 eV too narrow (against the measured gaps in McCleskey et al., J. Appl. Phys. 113, 013515, 2013).", "With spin–orbit coupling a gap in r²SCAN+U is usually too narrow, so it needn't be nearer the real one than the gap without.", "r²SCAN+U can choose the wrong magnetic order, or give one to a crystal that really has none.", "With a U, an order of the f orbitals can distort a crystal far more than it really does."], "caution": "Some of these results are doubtful; see the notes after them.", "values": {"formation_energy_eV_per_atom": -2.815, "energy_above_hull_meV_per_atom": 52, "band_gap_eV": 1.64, "density_g_per_cm3": 7.79, "volume_Å3_per_atom": 16.02, "magnetic_order": "antiferromagnetic", "kind_of_order_is_decided_in_this_method": true, "net_moment_μB_per_formula_unit": 0.0, "band_gap_with_spin_orbit_eV": 1.39, "dimensions_of_bonding": 3, "is_polar": false, "nearest_neighbours_Å": {"Np–O": 2.07, "Pu–O": 2.08, "Rb–O": 3.05}, "neighbours": {"Rb": "12 O at 3.05 Å [RbO₁₂ cuboctahedron]", "Np": "6 O (2 at 2.07 and 4 at 2.08 Å) [NpO₆ octahedron]", "Pu1": "6 O (4 at 2.23 and 2 at 2.24 Å) [PuO₆ octahedron]", "Pu2": "6 O (2 at 2.08, 2 at 2.15 and 2 at 2.24 Å) [PuO₆ octahedron]", "O1 and O4": "2 Pu at 2.08 to 2.23 Å (180° apart) and 4 Rb at 3.05 Å", "O2 and O3": "1 Np at 2.07 to 2.08 Å, 1 Pu at 2.24 Å and 4 Rb at 3.05 Å"}, "shortest_distances_of_other_pairs_Å": {"Rb–Np": 3.73, "Rb–Pu": 3.73}, "lowest_mixture_of_other_formulas": [{"formula": "Rb2NpO4", "space_group": "I4/mmm", "share_of_atoms": 0.35, "formation_energy_eV_per_atom": -2.655, "structure_is_from": "the Materials Project"}, {"formula": "Rb2PuO4", "space_group": "I4/mmm", "share_of_atoms": 0.35, "formation_energy_eV_per_atom": -2.441, "structure_is_from": "the Materials Project"}, {"formula": "PuO2", "space_group": "Fm-3m", "share_of_atoms": 0.3, "formation_energy_eV_per_atom": -3.613, "structure_is_from": "the Materials Project"}], "energy_above_that_mixture_meV_per_atom": 52}, "structure": {"cell": {"a": 8.624, "c": 8.617}, "sites": [["Rb", "8f", 0.25, 0.25, 0.25], ["Np", "2a", 0, 0, 0], ["Pu", "2b", 0, 0, 0.5], ["Pu", "4c", 0, 0.5, 0], ["O", "4d", 0, 0.5, 0.25], ["O", "4e", 0, 0, 0.2406], ["O", "8i", 0.2408, 0, 0], ["O", "8j", 0.2412, 0.5, 0]], "relaxed_in": "r²SCAN+U (U = 1 eV on Np and 1 eV on Pu)", "before_relaxation": {"source": "a calculated one from the Alexandria database", "space_group": "Im-3m", "cell": {"a": 8.647}, "sites": [["Rb", "8c", 0.25, 0.25, 0.25], ["Np", "2a", 0, 0, 0], ["Pu", "6b", 0, 0.5, 0.5], ["O", "12d", 0.25, 0, 0.5], ["O", "12e", 0.2434, 0, 0]]}}, "notes_on_the_results": {"notes": ["The crystal's relaxation began in space group Im-3m with 20 atoms in the primitive cell, and didn't keep that symmetry.", "Through its 6 O, Np shares corners with 6 Pu. Through its 6 O, each Pu shares corners with 2 Np and 4 Pu (Pu–O–Pu 180°). That count leaves out Rb.", "In rougher runs, whose k-points may differ, another magnetic order lies only 0.7 meV per Np or Pu atom above the one that is given, and has a gap in r²SCAN+U that is about 0.4 eV narrower.", "Occupations of the f shells' natural orbitals, out of 1 for each spin, with U = 1 eV on Np and 1 eV on Pu: Np, majority 1.00, 0.36, 0.35, 0.34, 0.15 × 2, 0.14 and minority 0.26, 0.24 × 2, 0.14, 0.13 × 2, 0.00; Pu2, majority 0.99, 0.98 × 2, 0.41, 0.31, 0.25, 0.04 and minority 0.23, 0.18, 0.16, 0.09, 0.07, 0.06, 0.00; Pu1, majority 0.98 × 2, 0.97 × 2, 0.17, 0.15, 0.09 and minority 0.13, 0.12, 0.11, 0.05, 0.04 × 2, 0.00. These 5f orbitals are found without spin–orbit coupling, which would mix them, so the real states are combinations of them.", "The electrons with a U may settle in several states, and this is the lowest that a search found in this cell. The orbitals with a U have less symmetry than the starting structure, and the atoms were free to follow.", "Whether the band gap is direct is left open, since the calculated cell, of 40 atoms, is nearly 8 copies of a smaller one, whose bands it folds together.", "Its band edges weren't searched for again with spin–orbit coupling, so its gap with that may be too wide."]}, "run_times": {"relaxation_and_ground_state": ["The learned potential PET-OMat, first guess at the structure, which DFT may not use (20 atoms): 10 s on 4 vCPUs (AMD EPYC).", "r²SCAN+U single point, 14 runs (20 atoms, spin-polarised): from 38 s to 15 min (both of those: 3×3×3 k-mesh) on 4 vCPUs (Intel Xeon), summing to 95 min.", "r²SCAN+U single point, 17 runs (spin-polarised): from 34 s (20 atoms, 3×3×3 k-mesh) to 4.3 min (40 atoms, 12 k-points, light settings) on 16 vCPUs, summing to 22 min.", "r²SCAN+U search for the lowest filling of the orbitals, 3 runs (spin-polarised, light settings): from 2.6 min (40 atoms, 4 k-points) to 18 min (20 atoms, 8 k-points) on 4 vCPUs (Intel Xeon), summing to 39 min.", "r²SCAN+U relaxation, 8 runs (spin-polarised): from 2.5 min (20 atoms, 108 k-points, 2 steps) to 1.9 h (20 atoms, 60 k-points, 26 steps) on 16 vCPUs, summing to 2.6 h.", "r²SCAN+U single point, with its SCF unconverged (20 atoms, 3×3×3 k-mesh, spin-polarised): 3.8 min on 4 vCPUs (Intel Xeon).", "r²SCAN+U relaxation, with its SCF unconverged (20 atoms, 60 k-points, spin-polarised, 3 steps): 4.7 min on 16 vCPUs (Intel Xeon).", "r²SCAN+U single point with band energies, 3 runs (40 atoms, spin-polarised): from 65 s (12 k-points, bands at 9 k-points) to 7.1 min (54 k-points, bands at 48 k-points) on 16 vCPUs (Intel Xeon), summing to 12 min.", "r²SCAN+U+SOC single point with band energies (40 atoms, 12 k-points, bands at 9 k-points): 29 min on 16 vCPUs (Intel Xeon).", "Together these used 70 vCPU-hours."]}}